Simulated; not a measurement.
{"formula": "HfNb2Zn6", "space_group": "R-3m", "property": "orbital make-up of the electronic states", "method": {"name": "r²SCAN, with Löwdin's projections of the states", "program": "our DFT code", "known_error": "In our tests on 61 crystals, our DFT code and VASP agreed within 0.05 eV on a centre and 1 point on a share nine times in ten, but another choice of orbitals often changes a share by 10 to 60% of itself, and typically moves a centre by 0.1 eV, or by 0.3 for an early metal's d and 0.7 for a metal's p."}, "notes": ["Our DFT code projects the states on free atoms' orbitals, made orthogonal by Löwdin's method, and our own script averages over energy, so counts and shares are approximate.", "A shell's centre is the mean energy of the middle 80% of its filled states, over all its element's atoms, and its marks are the means around their 10% and 90% points. Its count includes its share of the bonds, so a formally empty shell has one too.", "In our tests against measurement (in arXiv:1505.05245 and arXiv:2007.11150), r²SCAN put the d states of Zn and Cd 1.6 to 3.2 eV too high.", "Energies are from the Fermi level, and states are counted down to −17 eV. A shell may have gaps between its marks, so its centre is a mean and needn't be a level. Weight in a distant band can pull a mark far out, and the centre too.", "Densities of states are of both spins, and are converged to about 5%, except beside narrow peaks and in dips. Those at the Fermi level are averaged over about 0.1 eV, so beside a steep edge they take in its tail.", "The rest of the states lies in shells that aren't named, such as most elements' outer s, or in no orbital, as between the atoms. Most metals' empty p shells aren't projected on, so their neighbours' counts and shares take in part of that weight.", "These states are calculated without spin–orbit coupling, which would split Hf 5d."], "values": {"filled_shells": {"Hf 5d": {"electrons_per_atom": 3.7, "centre_eV": -2.16, "lower_mark_eV": -6.2, "upper_mark_eV": -0.3}, "Nb 4d": {"electrons_per_atom": 4.9, "centre_eV": -1.86, "lower_mark_eV": -5.5, "upper_mark_eV": -0.4}, "Zn 3d": {"electrons_per_atom": 9.9, "centre_eV": -7.34, "lower_mark_eV": -7.9, "upper_mark_eV": -6.8}}, "states_at_the_fermi_level_per_eV_per_atom": 0.35, "mean_states_per_eV_per_atom_in_ranges_from_the_fermi_level": {"−1.5 to 0 eV": 0.68, "−0.3 to 0 eV": 0.49, "0 to 0.3 eV": 0.38, "0 to 1.5 eV": 0.49}, "shares_at_the_fermi_level_percent": {"Nb 4d": 57, "Hf 5d": 23, "Zn 3d": 3, "the rest": 17}, "states_at_the_fermi_level_per_eV_per_atom_of_its_element": {"Hf 5d": 0.73, "Nb 4d": 0.9, "Zn 3d": 0.016}}, "structure": {"cell": {"a": 7.34, "c": 9.041}, "sites": [["Hf", "3a", 0, 0, 0], ["Nb", "6c", 0, 0, 0.3388], ["Zn", "18g", 0.333, 0, 0.5]], "relaxed_in": "r²SCAN", "starting_structure": "a calculated one from the Alexandria database"}, "ground_state": {"method": "r²SCAN", "program": "our DFT code", "energy_above_hull_meV_per_atom": 96, "magnetic_order": "none"}, "notes_on_the_results": {"notes": ["Within 1.5 eV of the Fermi level the density of states, per eV and atom and averaged over about 0.1 eV, is highest (0.90) at −0.35 eV. It stays above half of that from −2.23 to −0.12 eV, which reaches beyond those 1.5 eV. Within 1.5 eV of the Fermi level it is lowest (0.32) at +0.35 eV."]}, "run_times": {"this_property": ["Our DFT code, r²SCAN single point with density of states (9 atoms, 7×7×7 k-mesh, 13×13×13 k-mesh for the density of states): 14 s on 16 vCPUs (AMD EPYC)."]}}